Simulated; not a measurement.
{"material": "amorphous SiO₂/largely crystalline HfO₂ with an oxide layer of 50% Mg and 50% Po, at 10.9×10¹⁴ cations/cm²", "family": "thinner and thicker dipole layers between amorphous silica and largely crystalline hafnia", "design": {"dopant": "Mg", "codopant": "Po", "share": 50, "cations": 12}, "added_cations_1e14_per_cm2": {"Mg": 5.44, "Po": 5.44}, "method": "Learned potentials made this structure. NEP89 quenched the two films, and PET-MAD relaxed them, and then, with every mass set to 25 u, melted the middle of the stack at 5000 K, held it at 3200 K for 4.5 ps, cooled it to 1400 K in 9 ps and then to 100 K, and relaxed it. r²SCAN at 500 eV (PAW, Γ point, dipole correction) then relaxed it for up to 12 steps, towards 0.12 eV/Å. Atoms tagged 0 stayed where the potentials put them, and those tagged 2 moved as one body. The undoped stacks' and crystalline oxides' values were calculated beforehand in the DFT code, with the same PAW files. A threshold shift is the vacuum step of a blank, which is the same stack with a layer of HfO₂, less this stack's. The blank's layer has as many cations as this one. What HSE06 adds to the blank is taken from a blank with eight. No cell was tested for whether bonds still join the silica to the hafnia.", "check_against_measurements": "At this dose the method failed its check. With La, Al and Y, mean shifts from the blank were 0.37 V off, where predicting no shift gives 0.29, though the three came out in the measured order. From the stack with no layer, which wasn't the check's zero, they were 0.20 V off. The measured values were interpolated or scaled from other doses, and the other elements and quantities are unchecked at this one. Measured with Mg alone, in other stacks: −0.2 V (Ritzenthaler et al., ICICDT 2015) and −0.5 V (Sato et al., VLSI Symposium 2008), both at unknown doses. No measured shift was compared for Po.", "limits": "There is no silicon channel, gate metal or fixed charge, and the layer was put at the interface by hand. The potentials have no explicit long-range electrostatics. PET-MAD's energies favour large dipoles more than r²SCAN's do, so it probably exaggerates differences between layers. The slab's free faces can set its gap. The melt's height is fixed by an assumed volume for each oxide, which the added thickness mostly repeats.", "note": "This is one small glass. Its step scatters from glass to glass by 0.6 to 1.2 V, depending on the layer, so only the mean of many is a prediction. A state's shares are as the DFT code divides it among the atoms, and another division would give other shares.", "zero_of_the_shifts": "The blank only adds HfO₂ to HfO₂, which should shift nothing, yet its vacuum step lies 0.41 ± 0.05 V from that of the stack with no layer, for an unknown cause. So the zero of these shifts is unsure by about that much, and those from the blank were mostly more negative than the measured ones.", "threshold_shift_of_all_cells_V": {"mean": -0.661, "standard_error": 0.072, "cells": 127, "mean_from_the_stack_with_no_layer": -0.252}, "r2SCAN": {"vacuum_step_hafnia_less_silica_eV": 0.138, "slab_gap_eV": 2.012, "highest_filled_state_shares": {"O": 0.94, "Si": 0.0, "Hf": 0.03, "Po": 0.0, "Mg": 0.02}, "lowest_empty_state_shares": {"O": 0.48, "Si": 0.03, "Hf": 0.0, "Po": 0.48, "Mg": 0.01}, "threshold_shift_V": -2.417, "largest_force_left_eV_per_angstrom": 0.106, "dopants": {"Mg": {"effective_coordination_number": 4.17, "oxygen_bond_angstrom": 2.044, "share_of_its_oxygens_on_Si": 0.6, "share_of_its_oxygens_on_Hf": 0.32}, "Po": {"effective_coordination_number": 3.86, "oxygen_bond_angstrom": 2.105, "share_of_its_oxygens_on_Si": 0.57, "share_of_its_oxygens_on_Hf": 0.29}}, "Si_O_Si_bridges": 37, "oxygens_on_one_Si": 23, "O_O_bonds": 0}, "structure_from_the_learned_potentials": {"cell_angstrom": [10.5, 10.5, 30.0], "elements": "O O O Si O O Si O O Si Si Si O O Si Si O Si O Si O Si Si Si O O Si O Si O O O Si Si O O Si O O Si O O Si O O O O O O O O O O Si O Si Si O O Si O O O O O O O O Si O O O O Hf Hf O O O O O O O O Hf Hf O O Hf O O O Hf O O O O Hf Hf O O O O Hf O Hf O O O Hf O Hf Hf O O O O O Hf Hf Hf O O O Hf Hf O O Hf O Hf O O O Hf O Hf O O O O Hf O Hf O O Po Mg O O Mg O Mg Po Po O O Po O O Mg O O O O Mg Po O O O Mg O O Po O", "tags": "011011110011110001000010000011011101011110111101000011001110011110001010212112212221211212111111112222111222212212111221122122111222221121122211111111111111111111111111111111", "positions_angstrom": [[9.99, 1.163, 5.342], [3.403, 0.796, 12.147], [7.792, 9.399, 17.587], [6.334, 0.602, 7.132], [0.018, 8.437, 9.291], [4.846, 2.873, 12.794], [1.976, 4.614, 12.163], [2.757, 8.828, 9.814], [8.33, 4.993, 7.835], [7.31, 4.896, 9.099], [9.981, 3.316, 9.184], [4.354, 8.474, 9.829], [9.576, 8.946, 12.782], [0.146, 2.539, 10.394], [10.016, 8.405, 7.723], [2.273, 7.023, 6.952], [2.165, 5.665, 6.054], [6.122, 6.559, 11.303], [5.89, 4.426, 8.418], [10.462, 2.546, 6.131], [2.137, 4.033, 8.123], [7.879, 7.685, 5.909], [5.907, 4.168, 15.846], [8.198, 4.75, 6.218], [9.816, 9.944, 7.222], [5.176, 10.099, 6.58], [4.969, 8.501, 6.802], [7.59, 0.715, 6.114], [4.988, 1.418, 12.113], [6.948, 7.476, 12.346], [8.616, 7.689, 7.346], [2.428, 3.874, 19.236], [0.289, 10.04, 12.75], [1.237, 8.684, 10.345], [2.608, 6.528, 8.477], [7.124, 6.175, 10.048], [9.007, 10.452, 5.897], [9.218, 6.444, 14.029], [2.356, 4.952, 10.62], [6.52, 0.142, 10.102], [2.26, 4.323, 15.723], [3.49, 7.952, 6.358], [4.789, 4.468, 13.037], [3.298, 5.1, 12.967], [0.433, 5.127, 12.547], [7.487, 3.917, 15.628], [8.546, 9.016, 5.145], [0.95, 10.068, 11.191], [6.987, 0.029, 8.497], [0.841, 7.789, 7.001], [8.214, 6.169, 5.375], [1.482, 3.083, 5.771], [4.728, 7.234, 10.805], [1.81, 5.826, 16.333], [6.249, 7.796, 6.064], [5.566, 3.624, 7.019], [1.778, 5.195, 9.148], [5.743, 5.117, 11.903], [8.364, 3.67, 9.713], [2.477, 4.132, 6.539], [10.492, 2.224, 7.714], [5.795, 1.547, 10.703], [7.705, 7.461, 19.047], [5.162, 9.735, 10.374], [7.703, 3.882, 18.953], [5.664, 2.043, 7.332], [4.088, 3.887, 6.391], [4.992, 8.235, 8.391], [8.803, 8.036, 17.694], [6.736, 4.058, 5.971], [0.145, 4.917, 9.17], [9.41, 3.754, 5.788], [3.634, 0.453, 22.841], [9.186, 0.385, 20.767], [2.222, 5.71, 23.326], [2.149, 7.4, 19.518], [2.502, 9.284, 21.148], [8.842, 2.212, 24.806], [8.844, 9.207, 24.807], [2.519, 5.576, 21.192], [1.106, 0.461, 23.041], [6.358, 3.962, 23.041], [0.784, 9.211, 24.853], [3.674, 3.898, 17.427], [10.138, 0.46, 24.433], [4.903, 3.426, 18.948], [10.24, 3.104, 15.1], [2.222, 9.21, 23.326], [1.145, 7.486, 11.445], [8.843, 5.712, 24.808], [2.076, 9.317, 17.564], [8.996, 4.02, 20.679], [7.664, 2.44, 21.189], [9.792, 8.802, 16.445], [7.834, 5.695, 21.226], [5.061, 2.147, 21.061], [3.86, 7.429, 20.631], [6.428, 2.161, 19.566], [8.886, 7.455, 22.848], [3.592, 9.208, 24.799], [8.886, 0.456, 22.85], [0.784, 2.211, 24.854], [1.265, 9.272, 19.367], [5.032, 9.248, 21.008], [1.287, 5.616, 19.211], [6.358, 0.463, 23.04], [3.633, 3.957, 22.843], [1.105, 3.96, 23.038], [4.886, 7.46, 24.428], [10.262, 5.763, 20.536], [7.474, 9.211, 23.334], [2.22, 2.211, 23.325], [7.686, 9.081, 21.165], [6.032, 2.21, 24.854], [5.143, 0.428, 18.925], [2.385, 2.135, 17.228], [3.509, 0.086, 15.366], [4.885, 0.459, 24.426], [10.138, 3.96, 24.432], [1.147, 2.138, 19.637], [2.461, 2.232, 21.23], [1.107, 7.46, 23.04], [6.359, 7.462, 23.042], [3.887, 3.981, 20.759], [4.886, 3.96, 24.427], [6.032, 5.71, 24.855], [4.97, 5.66, 20.477], [6.405, 9.24, 19.479], [5.077, 7.776, 18.993], [7.472, 2.211, 23.332], [3.591, 2.208, 24.796], [3.593, 5.712, 24.798], [0.786, 5.709, 24.852], [10.138, 7.459, 24.432], [8.27, 6.764, 16.733], [9.025, 7.432, 20.698], [3.635, 7.456, 22.841], [10.376, 3.685, 19.008], [10.21, 2.213, 21.056], [8.883, 3.959, 22.85], [7.473, 5.711, 23.335], [6.032, 9.212, 24.854], [3.904, 0.432, 20.778], [0.005, 0.48, 19.188], [2.923, 5.787, 17.581], [7.408, 6.966, 14.869], [10.272, 3.087, 13.022], [7.71, 10.192, 11.016], [1.795, 7.088, 15.391], [3.374, 0.279, 17.518], [2.527, 0.577, 19.332], [7.373, 9.451, 12.724], [8.829, 0.125, 16.088], [9.741, 6.851, 12.089], [4.913, 2.929, 16.111], [10.229, 9.134, 20.963], [1.578, 2.168, 15.313], [7.603, 0.509, 19.56], [0.483, 5.628, 17.293], [1.466, 1.545, 11.356], [5.561, 5.194, 17.053], [5.446, 4.897, 14.438], [10.061, 7.907, 18.77], [1.736, 3.069, 12.547], [6.122, 6.016, 18.833], [3.695, 9.725, 13.623], [7.422, 8.961, 14.673], [0.418, 0.524, 15.955], [10.439, 1.086, 12.941], [1.224, 8.902, 15.893], [1.492, 9.567, 13.757], [8.603, 1.823, 17.363], [9.045, 3.803, 17.109], [5.645, 0.261, 13.09]]}, "structure_after_r2SCAN": {"cell_angstrom": [10.5, 10.5, 30.0], "elements": "O O O Si O O Si O O Si Si Si O O Si Si O Si O Si O Si Si Si O O Si O Si O O O Si Si O O Si O O Si O O Si O O O O O O O O O O Si O Si Si O O Si O O O O O O O O Si O O O O Hf Hf O O O O O O O O Hf Hf O O Hf O O O Hf O O O O Hf Hf O O O O Hf O Hf O O O Hf O Hf Hf O O O O O Hf Hf Hf O O O Hf Hf O O Hf O Hf O O O Hf O Hf O O O O Hf O Hf O O Po Mg O O Mg O Mg Po Po O O Po O O Mg O O O O Mg Po O O O Mg O O Po O", "tags": "011011110011110001000010000011011101011110111101000011001110011110001010212112212221211212111111112222111222212212111221122122111222221121122211111111111111111111111111111111", "positions_angstrom": [[9.99, 1.163, 5.342], [3.442, 0.798, 12.117], [7.946, 9.423, 17.513], [6.334, 0.602, 7.132], [0.014, 8.426, 9.289], [4.872, 2.876, 12.768], [2.01, 4.627, 12.146], [2.77, 8.83, 9.793], [8.33, 4.993, 7.835], [7.31, 4.896, 9.099], [9.981, 3.329, 9.186], [4.364, 8.488, 9.828], [9.632, 8.936, 12.759], [0.154, 2.555, 10.389], [10.016, 8.405, 7.723], [2.273, 7.023, 6.952], [2.165, 5.665, 6.054], [6.145, 6.564, 11.27], [5.89, 4.426, 8.418], [10.462, 2.546, 6.131], [2.137, 4.033, 8.123], [7.879, 7.685, 5.909], [6.052, 4.185, 15.742], [8.198, 4.75, 6.218], [9.816, 9.944, 7.222], [5.176, 10.099, 6.58], [4.969, 8.501, 6.802], [7.59, 0.715, 6.114], [5.028, 1.417, 12.102], [6.992, 7.446, 12.314], [8.616, 7.689, 7.346], [2.594, 3.919, 19.128], [0.342, 10.034, 12.716], [1.252, 8.678, 10.327], [2.608, 6.528, 8.477], [7.14, 6.205, 10.002], [9.007, 10.452, 5.897], [9.274, 6.449, 13.992], [2.382, 4.941, 10.597], [6.545, 0.139, 10.103], [2.41, 4.319, 15.6], [3.49, 7.952, 6.358], [4.828, 4.476, 12.979], [3.342, 5.124, 12.925], [0.466, 5.145, 12.501], [7.635, 4.003, 15.523], [8.546, 9.016, 5.145], [0.97, 10.074, 11.145], [6.987, 0.029, 8.497], [0.841, 7.789, 7.001], [8.214, 6.169, 5.375], [1.482, 3.083, 5.771], [4.744, 7.26, 10.809], [1.947, 5.819, 16.209], [6.249, 7.796, 6.064], [5.566, 3.624, 7.019], [1.779, 5.198, 9.142], [5.749, 5.097, 11.8], [8.364, 3.684, 9.719], [2.477, 4.132, 6.539], [10.492, 2.224, 7.714], [5.848, 1.554, 10.696], [7.909, 7.493, 18.972], [5.164, 9.759, 10.362], [7.85, 3.972, 18.839], [5.664, 2.043, 7.332], [4.088, 3.887, 6.391], [4.992, 8.235, 8.391], [8.971, 8.056, 17.627], [6.736, 4.058, 5.971], [0.147, 4.931, 9.166], [9.41, 3.754, 5.788], [3.852, 0.477, 22.749], [9.386, 0.409, 20.681], [2.439, 5.734, 23.234], [2.368, 7.436, 19.406], [2.715, 9.301, 21.045], [9.06, 2.235, 24.713], [9.062, 9.231, 24.715], [2.71, 5.604, 21.072], [1.324, 0.484, 22.948], [6.575, 3.986, 22.949], [1.002, 9.235, 24.76], [3.838, 3.938, 17.35], [10.356, 0.484, 24.341], [5.066, 3.426, 18.838], [10.403, 3.13, 15.068], [2.44, 9.234, 23.234], [1.164, 7.488, 11.425], [9.061, 5.736, 24.716], [2.236, 9.34, 17.457], [9.184, 4.05, 20.613], [7.872, 2.482, 21.065], [9.895, 8.794, 16.314], [8.045, 5.72, 21.117], [5.274, 2.166, 20.964], [4.064, 7.453, 20.555], [6.616, 2.182, 19.472], [9.103, 7.478, 22.756], [3.81, 9.232, 24.707], [9.104, 0.479, 22.758], [1.002, 2.235, 24.762], [1.462, 9.305, 19.294], [5.241, 9.276, 20.93], [1.497, 5.68, 19.127], [6.576, 0.486, 22.948], [3.851, 3.981, 22.751], [1.323, 3.984, 22.946], [5.104, 7.484, 24.336], [10.458, 5.778, 20.405], [7.692, 9.235, 23.241], [2.438, 2.235, 23.233], [7.906, 9.103, 21.065], [6.25, 2.234, 24.762], [5.332, 0.446, 18.824], [2.514, 2.165, 17.162], [3.616, 0.141, 15.27], [5.103, 0.483, 24.334], [10.356, 3.983, 24.34], [1.337, 2.158, 19.536], [2.676, 2.262, 21.114], [1.325, 7.483, 22.948], [6.577, 7.486, 22.95], [4.07, 3.993, 20.676], [5.104, 3.984, 24.335], [6.25, 5.734, 24.763], [5.161, 5.663, 20.392], [6.595, 9.265, 19.417], [5.285, 7.781, 18.914], [7.69, 2.235, 23.24], [3.809, 2.232, 24.704], [3.81, 5.735, 24.705], [1.003, 5.733, 24.76], [10.356, 7.483, 24.34], [8.419, 6.759, 16.693], [9.234, 7.464, 20.627], [3.853, 7.48, 22.749], [10.506, 3.655, 18.864], [10.428, 2.237, 20.964], [9.101, 3.982, 22.758], [7.691, 5.735, 23.242], [6.25, 9.236, 24.762], [4.098, 0.459, 20.699], [0.182, 0.507, 19.075], [3.085, 5.819, 17.432], [7.501, 6.957, 14.901], [10.336, 3.084, 13.044], [7.734, 10.157, 10.998], [1.926, 7.085, 15.262], [3.55, 0.288, 17.452], [2.711, 0.592, 19.243], [7.404, 9.423, 12.717], [8.972, 0.157, 16.06], [9.77, 6.857, 12.08], [5.064, 2.942, 16.005], [10.45, 9.162, 20.868], [1.723, 2.194, 15.272], [7.792, 0.537, 19.482], [0.635, 5.616, 17.185], [1.489, 1.554, 11.335], [5.71, 5.229, 16.94], [5.539, 4.928, 14.342], [10.257, 7.945, 18.664], [1.788, 3.078, 12.525], [6.344, 6.013, 18.782], [3.744, 9.736, 13.578], [7.432, 8.926, 14.645], [0.528, 0.541, 15.869], [10.498, 1.079, 12.911], [1.326, 8.871, 15.847], [1.582, 9.557, 13.678], [8.684, 1.863, 17.262], [9.191, 3.854, 17.091], [5.69, 0.251, 13.06]]}, "run_times": ["melt and quench of 2 cells with the learned potential PET-MAD, 64 runs (174 atoms): 2,159 to 5,844 s each on 4 vCPUs (AMD EPYC, Intel Xeon).", "r²SCAN relaxation, 128 runs (174 atoms): 508 to 2,954 s each on 16 vCPUs (AMD EPYC, Intel Xeon).", "HSE06 single point, 4 runs (174 atoms): 959 to 1,443 s each on 16 vCPUs (AMD EPYC)."]}